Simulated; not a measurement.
{"formula": "C3H6Cl9N7OP6", "space_group": "P-1", "property": "electric field gradients and quadrupole couplings", "method": {"name": "r²SCAN+rVV10", "program": "dft", "known_error": "In our tests on 74 crystals, 83 quadrupole couplings of various elements lay typically 10% from the measured ones, and within 25% four times in five, though small ones can be far off."}, "notes": ["The gradients are for atoms at rest. Vzz is the tensor's principal value of largest size. A coupling is the size of eQVzz/h, for the isotope's tabulated quadrupole moment Q (Stone, IAEA, INDC(NDS)-0833, 2021). A site's number counts its element's sites in the structure's order.", "Our tests had no ²H, and no ¹⁴N in a molecule. Where water or a CH₃, NH₃ or NH₄ group turns, a measured coupling is an average, and can be far smaller.", "The remaining notes are on the crystal's structure and ground state.", "In a crystal of molecules, the gap in r²SCAN+rVV10 was typically 35 to 45% narrower than by G₀W₀ in our tests."], "caution": "Some of these results are doubtful; see the notes after them.", "values": {"sites": {"C1": {"Vzz_1e21_V_per_m2": 4.41, "asymmetry": 0.23}, "C2": {"Vzz_1e21_V_per_m2": -0.85, "asymmetry": 0.65}, "C3": {"Vzz_1e21_V_per_m2": 5.57, "asymmetry": 0.14}, "H1": {"Vzz_1e21_V_per_m2": 2.74, "asymmetry": 0.03, "isotope": "2H", "quadrupole_coupling_size_MHz": 0.189, "highest_NQR_line_MHz": 0.143}, "H2": {"Vzz_1e21_V_per_m2": 2.63, "asymmetry": 0.08, "isotope": "2H", "quadrupole_coupling_size_MHz": 0.182, "highest_NQR_line_MHz": 0.14}, "H3": {"Vzz_1e21_V_per_m2": 2.66, "asymmetry": 0.06, "isotope": "2H", "quadrupole_coupling_size_MHz": 0.184, "highest_NQR_line_MHz": 0.141}, "H4": {"Vzz_1e21_V_per_m2": 2.78, "asymmetry": 0.02, "isotope": "2H", "quadrupole_coupling_size_MHz": 0.192, "highest_NQR_line_MHz": 0.145}, "H5": {"Vzz_1e21_V_per_m2": 2.71, "asymmetry": 0.09, "isotope": "2H", "quadrupole_coupling_size_MHz": 0.187, "highest_NQR_line_MHz": 0.145}, "H6": {"Vzz_1e21_V_per_m2": 2.63, "asymmetry": 0.07, "isotope": "2H", "quadrupole_coupling_size_MHz": 0.181, "highest_NQR_line_MHz": 0.139}, "P1": {"Vzz_1e21_V_per_m2": -5.91, "asymmetry": 0.84}, "P2": {"Vzz_1e21_V_per_m2": 3.24, "asymmetry": 0.25}, "P3": {"Vzz_1e21_V_per_m2": -5.19, "asymmetry": 0.94}, "P4": {"Vzz_1e21_V_per_m2": 4.73, "asymmetry": 0.31}, "P5": {"Vzz_1e21_V_per_m2": -5.5, "asymmetry": 0.96}, "P6": {"Vzz_1e21_V_per_m2": -4.96, "asymmetry": 0.97}, "O": {"Vzz_1e21_V_per_m2": 15.1, "asymmetry": 0.75, "isotope": "17O", "quadrupole_coupling_size_MHz": 9.37, "highest_NQR_line_MHz": 2.58}, "N1": {"Vzz_1e21_V_per_m2": 5.55, "asymmetry": 0.47, "isotope": "14N", "quadrupole_coupling_size_MHz": 2.74, "highest_NQR_line_MHz": 2.38}, "N2": {"Vzz_1e21_V_per_m2": 5.84, "asymmetry": 0.46, "isotope": "14N", "quadrupole_coupling_size_MHz": 2.89, "highest_NQR_line_MHz": 2.5}, "N3": {"Vzz_1e21_V_per_m2": -9.85, "asymmetry": 0.14, "isotope": "14N", "quadrupole_coupling_size_MHz": 4.87, "highest_NQR_line_MHz": 3.82}, "N4": {"Vzz_1e21_V_per_m2": 5.77, "asymmetry": 0.23, "isotope": "14N", "quadrupole_coupling_size_MHz": 2.85, "highest_NQR_line_MHz": 2.3}, "N5": {"Vzz_1e21_V_per_m2": 5.85, "asymmetry": 0.56, "isotope": "14N", "quadrupole_coupling_size_MHz": 2.89, "highest_NQR_line_MHz": 2.57}, "N6": {"Vzz_1e21_V_per_m2": 6.02, "asymmetry": 0.22, "isotope": "14N", "quadrupole_coupling_size_MHz": 2.97, "highest_NQR_line_MHz": 2.39}, "N7": {"Vzz_1e21_V_per_m2": 5.82, "asymmetry": 0.57, "isotope": "14N", "quadrupole_coupling_size_MHz": 2.87, "highest_NQR_line_MHz": 2.57}, "Cl1": {"Vzz_1e21_V_per_m2": 29.0, "asymmetry": 0.04, "Vzz_axis": "towards a neighbouring P", "isotope": "35Cl", "quadrupole_coupling_size_MHz": 57.4, "highest_NQR_line_MHz": 28.7}, "Cl2": {"Vzz_1e21_V_per_m2": 27.4, "asymmetry": 0.07, "Vzz_axis": "towards a neighbouring P", "isotope": "35Cl", "quadrupole_coupling_size_MHz": 54.1, "highest_NQR_line_MHz": 27.1}, "Cl3": {"Vzz_1e21_V_per_m2": 28.0, "asymmetry": 0.03, "Vzz_axis": "towards a neighbouring P", "isotope": "35Cl", "quadrupole_coupling_size_MHz": 55.2, "highest_NQR_line_MHz": 27.6}, "Cl4": {"Vzz_1e21_V_per_m2": 27.1, "asymmetry": 0.06, "Vzz_axis": "towards a neighbouring P", "isotope": "35Cl", "quadrupole_coupling_size_MHz": 53.6, "highest_NQR_line_MHz": 26.8}, "Cl5": {"Vzz_1e21_V_per_m2": 28.0, "asymmetry": 0.06, "Vzz_axis": "towards a neighbouring P", "isotope": "35Cl", "quadrupole_coupling_size_MHz": 55.4, "highest_NQR_line_MHz": 27.7}, "Cl6": {"Vzz_1e21_V_per_m2": 29.0, "asymmetry": 0.07, "Vzz_axis": "towards a neighbouring P", "isotope": "35Cl", "quadrupole_coupling_size_MHz": 57.3, "highest_NQR_line_MHz": 28.7}, "Cl7": {"Vzz_1e21_V_per_m2": 29.4, "asymmetry": 0.01, "Vzz_axis": "towards a neighbouring P", "isotope": "35Cl", "quadrupole_coupling_size_MHz": 58.1, "highest_NQR_line_MHz": 29.1}, "Cl8": {"Vzz_1e21_V_per_m2": 27.4, "asymmetry": 0.0, "Vzz_axis": "towards a neighbouring P", "isotope": "35Cl", "quadrupole_coupling_size_MHz": 54.0, "highest_NQR_line_MHz": 27.0}, "Cl9": {"Vzz_1e21_V_per_m2": 29.3, "asymmetry": 0.04, "Vzz_axis": "towards a neighbouring P", "isotope": "35Cl", "quadrupole_coupling_size_MHz": 58.0, "highest_NQR_line_MHz": 29.0}}}, "structure": {"cell": {"a": 8.151, "b": 8.904, "c": 14.943, "alpha": 96.34, "beta": 94.72, "gamma": 101.38}, "sites": [["C", "2i", -0.0004, 0.3555, 0.1929], ["C", "2i", 0.0965, 0.3502, 0.1108], ["C", "2i", 0.1913, 0.5083, 0.0984], ["H", "2i", 0.0114, 0.3005, 0.0501], ["H", "2i", 0.0702, 0.7586, 0.7988], ["H", "2i", 0.0839, 0.3999, 0.2549], ["H", "2i", 0.1864, 0.2758, 0.1198], ["H", "2i", 0.2549, 0.5073, 0.0372], ["H", "2i", 0.2827, 0.5604, 0.1567], ["P", "2i", 0.0419, 0.9119, 0.2709], ["P", "2i", 0.0498, 0.3638, 0.8406], ["P", "2i", 0.2345, 0.1352, 0.8524], ["P", "2i", 0.3205, 0.6006, 0.7911], ["P", "2i", 0.3394, 0.732, 0.6354], ["P", "2i", 0.4351, 0.458, 0.6418], ["O", "2i", 0.0724, 0.6095, 0.0862], ["N", "2i", 0.0559, 0.7387, 0.2482], ["N", "2i", 0.1269, 0.0389, 0.7637], ["N", "2i", 0.1252, 0.5416, 0.8158], ["N", "2i", 0.1973, 0.2976, 0.8879], ["N", "2i", 0.3285, 0.7502, 0.7411], ["N", "2i", 0.3884, 0.4603, 0.7426], ["N", "2i", 0.4411, 0.6102, 0.5949], ["Cl", "2i", 0.0908, 0.9724, 0.4044], ["Cl", "2i", 0.1028, 0.6821, 0.5696], ["Cl", "2i", 0.2131, 0.0046, 0.9554], ["Cl", "2i", 0.2365, 0.0557, 0.2263], ["Cl", "2i", 0.2754, 0.2812, 0.5641], ["Cl", "2i", 0.345, 0.6075, 0.3646], ["Cl", "2i", 0.434, 0.9364, 0.5989], ["Cl", "2i", 0.4608, 0.6717, 0.9119], ["Cl", "2i", 0.4778, 0.1535, 0.8364]], "relaxed_in": "r²SCAN+rVV10", "starting_structure": "a measured one from the Crystallography Open Database"}, "ground_state": {"method": "r²SCAN+rVV10", "program": "dft", "energy_above_hull_meV_per_atom": 111, "magnetic_order": "none"}, "notes_on_the_results": {"notes": ["By Löwdin's projections, Cl1's p orbital along the axis of Vzz holds 1.41 electrons, and the two across it 1.92 each on average; Cl7's p orbital along the axis of Vzz holds 1.40 electrons, and the two across it 1.92 each on average; Cl9's p orbital along the axis of Vzz holds 1.41 electrons, and the two across it 1.92 each on average. These counts move charge from anions to cations, so they compare only between sites with like neighbours, and to about 0.03 electron. In our tests such counts followed large changes of a gradient, but not always those of about 10%.", "Where the asymmetry is near 1, Vzz's sign and axis say little."]}, "run_times": {"this_property": ["r²SCAN+rVV10 single point with electric field gradients (64 atoms, 40 k-points): 43 s on 16 vCPUs (Intel Xeon).", "r²SCAN+rVV10 single point (64 atoms, 40 k-points): 84 s on 16 vCPUs (Intel Xeon).", "Together these used 34 vCPU-minutes."]}}